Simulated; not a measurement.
{"formula": "LaZn2Ga", "space_group": "P6_3/mmc", "property": "plasma frequency and Fermi velocity", "method": {"name": "r²SCAN", "program": "The DFT code and BoltzTraP2 26.3.1", "known_error": "In our tests on 28 metals, its plasma frequencies missed the measured ones by 13% in the median and were mostly too high, most of all in the magnets Fe and FeSn, at 1.7 and 2.6 times the measured."}, "notes": ["BoltzTraP2 interpolated the bands from 240 irreducible k-points. The sums over the Fermi surface are at 300 K, without spin–orbit coupling. The plasma frequency is Drude's, unscreened. All electrons are taken to have one mean free path λ, which isn't calculated. Correlations that make electrons heavier are left out."], "values": {"plasma_frequency_eV": 3.47, "rms_fermi_velocity_1e5_m_per_s": 6.81, "resistivity_times_mean_free_path_1e-16_ohm_m2": 29.5, "lowest_plasma_frequency_eV": 3.11, "highest_plasma_frequency_eV": 3.64, "resistivity_times_mean_free_path_along_best_axis_1e-16_ohm_m2": 26.9, "resistivity_times_mean_free_path_along_worst_axis_1e-16_ohm_m2": 36.5}, "structure": {"cell": {"a": 4.385, "c": 10.018}, "sites": [["La", "2c", "1/3", "2/3", 0.25], ["Zn", "4f", "1/3", "2/3", 0.5757], ["Ga", "2a", 0, 0, 0]], "relaxed_in": "r²SCAN", "starting_structure": "a calculated one from the Alexandria database"}, "ground_state": {"method": "r²SCAN", "program": "dft", "energy_above_hull_meV_per_atom": 89, "magnetic_order": "none"}, "notes_on_the_results": {"notes": ["The plasma frequency is 3.64 eV in the ab plane and 3.11 along c, with a root mean square of 3.47.", "The resistivity times λ is 26.9 × 10⁻¹⁶ Ω m² in the ab plane and 36.5 along c, with a harmonic mean of 29.5."]}, "run_times": {"this_property": ["r²SCAN single point with band energies, 2 runs (8 atoms, 324 k-points): 13 s (bands at 48 k-points) and 18 s (bands at 108 k-points) on 4 vCPUs (AMD EPYC).", "r²SCAN single point with band energies, 3 runs (8 atoms, 324 k-points): from 7 s (bands at 320 k-points) to 11 s (bands at 240 k-points) on 16 vCPUs (AMD EPYC), summing to 26 s.", "BoltzTraP2, band interpolation and Boltzmann transport, 3 runs (8 atoms, 8 bands): from 8 s (48 irreducible k-points) to 9 s (240 irreducible k-points) on 4 vCPUs (AMD EPYC), summing to 26 s.", "Together these used 11 vCPU-minutes."]}}